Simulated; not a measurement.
{"fragment": "Hacac", "formula": "C5H8O2", "abbreviations": {"Hacac": "acetylacetone (enol), C5H8O2"}, "face": "Ru(10-11)", "about": "Part of a network of reactions for the thermal atomic layer deposition of Ru on itself. The slab was cut from the crystal at rev-vdW-DF2's lattice (a = 2.711, c = 4.276 Å), and is 6.5 Å thick, with its lowest 50% of atoms held. In rev-vdW-DF2 its surface energy is 10% above that of the lowest face that was tried, (0001). In rev-vdW-DF2's tests of this slab with Cl, CO and an adatom, a finer k-mesh than the energies' moved an energy of adsorption by up to 0.02 eV (1.0%), a wider cell (where the site was the same) by 0.008 eV (0.4%), and more held layers by 0.09 eV (4.8%), where the percentages are of those energies' mean size.", "method": "Plane-wave PAW DFT. rev-vdW-DF2 made the structures and vibrations, from starts that learned potentials proposed, and r²SCAN+rVV10, optB88-vdW and RPBE are single points on those structures. optB88-vdW is close kin to rev-vdW-DF2, so their agreement shows little, and RPBE has no dispersion, so it binds large fragments too weakly. A star marks what is adsorbed. Each fragment is alone in its cell on a clean face, where a film that grows is crowded and rough. Energies are electronic, with no zero-point energy unless they say so. The slab is Ru56, with its lowest 28 atoms held, in a cell of 0.93 nm² by 22.5 Å, with a dipole correction. Its k-mesh is 2×2 shifted for structures and 3×3 for energies, which are extrapolated from a Gaussian smearing of 0.2 eV. Each energy had a search for lower electronic states. rev-vdW-DF2's also tested for a magnet, and the other methods have spin only where it found one. Free molecules and solids were relaxed in rev-vdW-DF2 too, in cells and meshes of their own, and each method has one cutoff for them and the slab. Atoms count as bonded within 1.22 times the sum of their covalent radii plus 0.1 Å, and hollows of different stacking aren't told apart. Wavenumbers are with the slab held still, so by the reduced mass the stretch of a bond to one of its atoms is too low, by up to about half where that atom is much the lighter.", "search": "The learned potential PET-MAD relaxed 112 starts, which were made by docking it at random sites. It then tried 96 changes to the lowest. Another learned potential relaxed 144 more starts. DFT relaxed 5 of the proposed structures.", "known_errors": ["Against 9 binding energies of H, O and small molecules on Ru, Rh and Ir, derived from measurements, the mean absolute error was 0.33 eV (29% of the mean size) in rev-vdW-DF2, 0.49 (43%) in r²SCAN+rVV10, 0.33 (29%) in optB88-vdW and 0.29 (25%) in RPBE. In rev-vdW-DF2, all of them were too strong. RPBE's error is mostly that of NH₃ and two alkanes, which it binds too weakly or not at all. In rev-vdW-DF2, 7 differences between them of over 0.2 eV (0.61 on average) were 25% off, and 100% had the right sign. So rev-vdW-DF2 missed our pass mark (0.2 eV and 25%, with differences under 50% off and 85% right in sign). Trends between faces are barely tested. No measured case had a halogen, a precursor or a large ligand, or was on Mo or a compound.", "A random 75 early fragments were searched again, about three times as hard and from another seed. In rev-vdW-DF2 that found a state over 0.1 eV lower (3% of a mean formation energy) in 6 of them, by at most 0.8 eV. The larger ones among them had had about 50 to 65 starts on PET-MAD, where later ones have 112."], "first_starts_that_became_something_else_on_PET-MAD": {"CH3C(O)CC(CH3)OH* + H*": 1}, "adsorption_energy_eV": {"reaction": "Hacac(g) → Hacac*", "rev-vdW-DF2": -2.14, "r²SCAN+rVV10": -2.54, "optB88-vdW": -2.08, "RPBE": -0.17, "range": "2.37 eV, 137% of their mean size (0.46 eV without RPBE)", "signs": "agree"}, "formation_energy_eV": {"reaction": "5 CH4(g) + 2 H2O(g) → Hacac* + 8 H2(g)", "rev-vdW-DF2": 3.16, "r²SCAN+rVV10": 3.49, "optB88-vdW": 3.14, "RPBE": 5.95, "range": "2.81 eV, 71% of their mean size (0.35 eV without RPBE)", "signs": "agree"}, "desorption": {"about": "Whole, by detailed balance with an ideal gas, assuming that every collision sticks with no barrier, on 15 sites a nm². It may react sooner. The adsorbate's atoms vibrate harmonically on a rigid slab, with imaginary modes and those under 50 cm⁻¹ raised to that, which understates the entropy of what is loosely bound.", "°C": [200, 300, 400], "rev-vdW-DF2_zero_point_change_on_adsorbing_eV": -0.04, "free_energy_of_adsorption_at_10_Pa_eV": {"rev-vdW-DF2": [-0.65, -0.33, -0.02], "r²SCAN+rVV10": [-1.05, -0.73, -0.42], "optB88-vdW": [-0.59, -0.27, 0.04]}, "log10_rate_constant_per_s": {"rev-vdW-DF2": [-3.0, 1.0, 3.7], "r²SCAN+rVV10": [-7.3, -2.6, 0.7], "optB88-vdW": [-2.4, 1.4, 4.1], "range": [4.9, 4.0, 3.4]}, "unbound_at_this_structure_or_too_weakly_bound_for_a_rate_in": ["RPBE"]}, "in_rev-vdW-DF2": {"bonded": "C to 1 Ru (×2); O to 1 Ru (×2); C to 2 Ru", "bonds_to_the_slab_Å": {"C5–Ru(s)": [2.17], "O6–Ru(s)": [2.04], "C7–Ru(s)": [2.4, 2.48], "C9–Ru(s)": [2.13], "O14–Ru(s)": [2.17]}, "own_bonds_Å": {"C1–C5": 1.51, "C5–O6": 1.38, "C5–C7": 1.47, "C7–C9": 1.47, "C9–C10": 1.51, "C9–O14": 1.44}, "bader_charge_e": -0.72, "bader_charges_e": {"C1": 0.03, "C5": 0.44, "O6": -1.03, "C7": -0.17, "C9": 0.31, "C10": 0.04, "O14": -1.05}, "work_function_eV": {"clean": 5.2, "with_it": 4.44}, "d_band_centre_of_the_bonded_atoms_when_clean_eV": -1.38, "largest_move_of_a_slab_atom_Å": 0.14, "wavenumbers_cm-1": "84 109 113 172 199 236 256 264 275 306 366 373 403 448 510 560 646 739 797 872 921 965 969 993 1013 1032 1127 1162 1177 1315 1340 1345 1394 1397 1416 1419 1452 2523 2883 2898 2900 2964 2967 2985 2991", "poses_and_their_eV_above_it_on_the_structures_mesh": [["C to 1 Ru (×2); O to 1 Ru (×2); C to 2 Ru", 0.0], ["C to 1 Ru (×2); O to 1 Ru (×2); C to 2 Ru", 0.03], ["C to 1 Ru (×2); O to 2 Ru; C to 2 Ru; O to 1 Ru", 0.09], ["C to 1 Ru (×3); O to 2 Ru; O to 1 Ru", 0.15], ["C to 1 Ru (×3); O to 2 Ru; O to 1 Ru", 0.19]], "structure_Å": "C1 0.00 0.00 2.77; H2 -0.42 -0.98 2.51; H3 1.09 -0.05 2.66; H4 -0.24 0.21 3.83; C5 -0.60 1.08 1.90; O6 -1.97 1.15 2.01; C7 0.11 2.36 1.78; H8 1.15 2.33 2.17; C9 -0.52 3.68 1.86; C10 0.09 4.70 2.79; H11 -0.34 5.70 2.60; H12 1.18 4.77 2.64; H13 -0.11 4.43 3.84; O14 -1.95 3.64 2.07; H15 -2.17 2.64 2.23; Ru(s) -0.10 1.04 -0.22; Ru(s) -2.74 1.01 0.12; Ru(s) -0.12 3.80 -0.22; Ru(s) -2.75 3.83 0.07"}, "run_times": ["a search for a fragment's poses with the learned potential PET-MAD (71 atoms): 431 s on 16 vCPUs (AMD EPYC).", "relaxations with a learned potential, and not DFT (71 atoms): 25 s on one shared H100.", "rev-vdW-DF2 relaxation of a slab, 6 runs (56 to 71 atoms): 27 to 255 s each on 16 vCPUs (AMD EPYC, Intel Xeon).", "rev-vdW-DF2 single point on a slab, with a search for lower electronic states, 3 runs (56 to 71 atoms): 19 to 218 s each on 16 vCPUs (AMD EPYC).", "r²SCAN+rVV10 single point on a slab, with a search for lower electronic states, 2 runs (56 to 71 atoms): 134 to 174 s each on 16 vCPUs (AMD EPYC).", "optB88-vdW single point on a slab, with a search for lower electronic states, 2 runs (56 to 71 atoms): 45 to 54 s each on 16 vCPUs (AMD EPYC).", "RPBE single point on a slab, with a search for lower electronic states, 2 runs (56 to 71 atoms): 28 to 65 s each on 16 vCPUs (AMD EPYC, Intel Xeon).", "rev-vdW-DF2 force constants of an adsorbate by finite differences in the DFT code, 3 runs (71 atoms): 348 to 1,295 s each on 16 vCPUs (AMD EPYC, Intel Xeon)."]}